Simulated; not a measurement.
{"formula": "Li8PbO6", "space_group": "R-3", "property": "band gap", "method": {"name": "HSE06, without phonons or spin–orbit coupling, but for the values that name the coupling", "program": "dft"}, "notes": ["HSE06's band edges were sought on its k-mesh, at points where the ground state's bands lie at or near their edges, and where its own levels pointed to a narrower gap. So a place that symmetry doesn't fix is usually taken from those bands, and is only rough.", "The change that spin–orbit coupling makes to the gap is from HSE06 made self-consistent with it.", "Coordinates of k are in the reciprocal axes of the conventional cell."], "structure": {"cell": {"a": 5.521, "c": 15.626}, "sites": [["Li", "6c", 0, 0, 0.3491], ["Li", "18f", 0.0199, 0.3712, 0.8787], ["Pb", "3a", 0, 0, 0], ["O", "18f", 0.0083, 0.3559, 0.7507]], "relaxed_in": "r²SCAN", "starting_structure": "a measured one from the Crystallography Open Database"}, "values": {"band_gap_eV": 4.09, "gap_type": "indirect", "valence_top_at": "near k = (0.06, 0.06, 1)", "conduction_bottom_at": "Γ", "least_direct_gap_eV": 4.21, "least_direct_gap_at": "near k = (0.05, 0.01, 0.02)", "band_gap_with_spin_orbit_eV": 4.1, "least_direct_gap_with_spin_orbit_eV": 4.22}, "ground_state": {"method": "r²SCAN", "program": "dft", "energy_above_hull_meV_per_atom": 0, "band_gap_eV": 3.1, "band_gap_with_spin_orbit_eV": 3.12, "magnetic_order": "none"}, "notes_on_the_results": {"on_the_method": {"known_error": "In our tests on crystals other than halides to which it gave 4 to 6 eV, HSE06 missed 14 measured band gaps by 0.4 eV on average, nearly always too narrow, and 28 edges of absorption by as much, either way."}}, "run_times": {"this_property": ["HSE06 single point with band energies, 2 runs (15 atoms): 10 s (3×3×3 k-mesh, bands at 2 k-points) and 11 s (50 k-points, bands at 4 k-points) on 16 vCPUs (AMD EPYC).", "HSE06+SOC single point with band energies (15 atoms, 3×3×3 k-mesh, bands at 2 k-points): 48 s on 16 vCPUs (AMD EPYC).", "Together these used 18 vCPU-minutes."]}}